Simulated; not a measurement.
{"formula": "KTl2Sc3F12", "space_group": "R-3m", "property": "electric field gradients and quadrupole couplings", "method": {"name": "r²SCAN", "program": "dft", "known_error": "In our tests on 74 crystals, 83 quadrupole couplings of various elements lay typically 10% from the measured ones, and within 25% four times in five, though small ones can be far off."}, "notes": ["The gradients are for atoms at rest. Vzz is the tensor's principal value of largest size. A coupling is the size of eQVzz/h, for the isotope's tabulated quadrupole moment Q (Stone, IAEA, INDC(NDS)-0833, 2021). A site's number counts its element's sites in the structure's order.", "Spin–orbit coupling is left out, which can move the gradients at and beside Tl. In our tests it moved some heavy elements' by next to nothing, and Bi's in Bi₂Se₃ by over half.", "We haven't compared a gradient at Tl with measurement, so the known error doesn't cover it.", "The remaining notes are on the crystal's structure and ground state.", "The gap of a halide in r²SCAN is typically 25 to 35% too narrow, by our tests."], "structure": {"cell": {"a": 7.781, "c": 17.858}, "sites": [["K", "3a", 0, 0, 0], ["Tl", "6c", 0, 0, 0.3704], ["Sc", "9d", 0.5, 0, 0.5], ["F", "18h", 0.1214, 0.8786, 0.1487], ["F", "18h", 0.1414, 0.8586, 0.7246]], "relaxed_in": "r²SCAN", "starting_structure": "a calculated one from the Alexandria database"}, "values": {"sites": {"K": {"Vzz_1e21_V_per_m2": 2.37, "asymmetry": 0.0, "isotope": "39K", "quadrupole_coupling_size_MHz": 3.45, "highest_NQR_line_MHz": 1.73}, "Tl": {"Vzz_1e21_V_per_m2": -11.1, "asymmetry": 0.0}, "Sc": {"Vzz_1e21_V_per_m2": -4.15, "asymmetry": 0.21, "Vzz_axis": "towards a neighbouring F", "isotope": "45Sc", "quadrupole_coupling_size_MHz": 22.1, "highest_NQR_line_MHz": 4.71}, "F1": {"Vzz_1e21_V_per_m2": 4.45, "asymmetry": 0.33}, "F2": {"Vzz_1e21_V_per_m2": 3.0, "asymmetry": 0.39}}}, "ground_state": {"method": "r²SCAN", "program": "dft", "energy_above_hull_meV_per_atom": 16, "magnetic_order": "none"}, "run_times": {"this_property": ["r²SCAN single point with electric field gradients (18 atoms, 5×5×5 k-mesh): 20 s on 4 vCPUs (Intel Xeon)."]}}